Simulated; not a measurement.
{"formula": "CdGeAsP", "space_group": "Cc", "property": "spin–orbit splittings at the band edges", "method": {"name": "r²SCAN with spin–orbit coupling", "program": "dft", "known_error": "In our tests on 11 semiconductors with no atom heavier than tellurium, r²SCAN's split-off energies were typically 5% under the measured ones (in Carrier and Wei, arXiv:cond-mat/0403409), while its gaps are usually too narrow, and its spin splittings have had only one test against measurement (Sakano et al., arXiv:1205.3005)."}, "notes": ["The bands, and so the gap, were made self-consistent with spin–orbit coupling, with no atom moved."], "structure": {"cell": {"a": 8.302, "b": 8.304, "c": 6.871, "beta": 126.49}, "sites": [["Cd", "4a", 0, 0.1343, 0], ["Ge", "4a", 0.0128, 0.3795, 0.5005], ["As", "4a", 0.1481, 0.1378, 0.7493], ["P", "4a", 0.1182, 0.3931, 0.2513]], "relaxed_in": "r²SCAN", "starting_structure": "a calculated one from the Open Quantum Materials Database"}, "values": {"r²SCAN_gap_without_the_coupling_eV": 0.65, "r²SCAN_gap_with_the_coupling_eV": 0.63, "valence_top_at": "Γ", "conduction_bottom_at": "Γ", "valence_split_off_energy_eV": 0.2, "valence_spin_splitting_meV": 8, "valence_spin_splitting_coefficient_α_eV_Å": 0.44, "conduction_spin_splitting_meV": 0, "conduction_spin_splitting_coefficient_α_eV_Å": 0.34}, "ground_state": {"method": "r²SCAN", "program": "dft", "energy_above_hull_meV_per_atom": 3, "magnetic_order": "none"}, "notes_on_the_results": {"notes": ["Without the coupling, the valence edge at Γ has three levels within 260 meV. With it, the second pair of levels there lies 212 meV lower than the first, and the third 372 meV lower. That fits one threefold level which the crystal field has split, with a split-off energy of 199 meV, though the levels' orbitals weren't examined.", "Without the coupling, the conduction edge isn't a threefold level that lies clear of the other bands, so it gets no split-off energy.", "Spins at the valence edge: the band's two branches lie 7.6 meV apart. The edge lies 0.016 Å⁻¹ from Γ, where time reversal makes them meet, and under 1 meV higher than the band there. Near Γ they part by 2αk, with a linear coefficient α of 0.44 eV Å roughly along [1 0 1], 0.26 along [0 1 0], and next to nothing at right angles to both. The spins mix Rashba's pattern with Dresselhaus's. Their component along any one axis makes up at most 74% of their squared length, with each direction of k weighted by its splitting squared. By the same measure, Rashba's pattern makes up 40%.", "Spins at the conduction edge: the band's two branches lie within 1 meV of each other. Near Γ they part by 2αk, with a linear coefficient α of 0.34 eV Å roughly along [2 0 3], 0.23 along [0 1 0], and next to nothing at right angles to both. The spins circle round the point at right angles to k, in Rashba's pattern. Their component along any one axis makes up at most 68% of their squared length, with each direction of k weighted by its splitting squared. By the same measure, Rashba's pattern makes up 93%.", "The remaining notes are on the crystal's structure and ground state.", "At its size, the gap in r²SCAN is typically 20 to 40% too narrow, by our tests, and can be under half the real one."]}, "run_times": {"this_property": ["r²SCAN+SOC single point with band energies (8 atoms, 75 k-points, with a search for the band edges over many further k-points): 38 s on 16 vCPUs (AMD EPYC)."]}}